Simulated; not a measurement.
{"step": "Hf(MeCp)2N* + H* → Hf(MeCp)N* + MeCpH*", "abbreviations": {"MeCpH": "1-methylcyclopentadiene, C6H8", "MeCp": "methylcyclopentadienyl, C6H7"}, "face": "HfN(100)", "about": "Part of a network of reactions for the thermal atomic layer deposition of HfN on itself. The slab was cut from the crystal at rev-vdW-DF2's lattice (a = 4.529 Å), and is 6.9 Å thick, with its lowest 50% of atoms held and Hf and N outermost. In rev-vdW-DF2 it had the lowest surface energy of 6 endings with the film's own formula, of 6 low-index faces that aren't polar, each in its smallest cell. In rev-vdW-DF2's tests of this slab with Cl, CO and an adatom, a finer k-mesh than the energies' moved an energy of adsorption by up to 0.02 eV (1.1%), a wider cell (where the site was the same) by 0.01 eV (0.6%), and more held layers by 0.07 eV (3.0%), where the percentages are of those energies' mean size. Its low work function can bring the program's warning of density in the vacuum, but 7.5 Å more vacuum moved the energies of NH₃, NH₂ and Br by at most 0.001 eV (0.1% of their binding). Vibrations are taken on a rigid slab, so by the reduced mass the stretch of a bond to one of its N, other than H's, can be a quarter or more too low.", "method": "Plane-wave PAW DFT in our DFT code. rev-vdW-DF2 made the structures and vibrations, from starts that learned potentials proposed, and r²SCAN+rVV10, optB88-vdW and RPBE are single points on those structures. optB88-vdW is close kin to rev-vdW-DF2, so their agreement shows little, and RPBE has no dispersion, so it binds large fragments too weakly. A star marks what is adsorbed. Each fragment is alone in its cell on a clean face, where a film that grows is crowded and rough. Energies are electronic, with no zero-point energy unless they say so. The slab is Hf60N60, with its lowest 60 atoms held, in a cell of 1.54 nm² by 27.5 Å, with a dipole correction. Its k-mesh is 2×2 shifted for structures and 3×3 shifted for energies, which are extrapolated from a Gaussian smearing of 0.2 eV. Each energy had a search for lower electronic states. rev-vdW-DF2's also tested for a magnet, and the other methods have spin only where it found one. Wavenumbers are with the slab held still, so by the reduced mass the stretch of a bond to one of its atoms is too low, by up to about half where that atom is much the lighter. Reactants and products are each at their lowest found, and apart, from runs that aren't among those timed here. Atoms count as bonded within 1.22 times the sum of their covalent radii plus 0.1 Å, and hollows of different stacking aren't told apart.", "search": "The learned potential PET-MAD began 64 scans, and refined the lowest. Another learned potential climbed from 32 copies of the lowest tops. A second search began from a low pose of Hf(MeCp)2N* that DFT had relaxed. DFT tried 2 of the lowest paths, and a lower one may exist. Moves between sites and conformers are taken to be faster than the step. One calculator jumped between all these structures, which is the likely cause of any warning on its trajectory's energy.", "known_errors": ["Against 15 barriers of small molecules on Ru, Rh, Ir and NiAl, derived from measurements (three are those of functionals that match molecular beams, one of them RPBE), the mean absolute error was 0.41 eV (46% of the mean size) in rev-vdW-DF2, 0.50 (55%) in r²SCAN+rVV10, 0.35 (39%) in optB88-vdW and 0.16 (18%) in RPBE. On average rev-vdW-DF2 put the 7 from the gas 0.56 eV (77%) too low, the 5 splittings on the surface 0.29 eV (31%) too low and the 3 recombinations 0.28 eV (22%) too high. In rev-vdW-DF2, 29 differences between them of over 0.2 eV (0.87 on average) were 58% off, and 86% had the right sign. So rev-vdW-DF2 missed our pass mark (0.2 eV and 25%, with differences under 50% off and 85% right in sign). RPBE met it. Trends between faces are barely tested. No measured case had a halogen, a precursor or a large ligand, or was on Mo or a silicide.", "In all 26 whole reactions that were checked against tabulated enthalpies (of metal halides, carbonyls and RuO₄), all four methods put the way from the gaseous precursor to the film too far uphill, by a mean 1.6 to 1.9 eV a molecule (47% to 57% of the mean size). Their spread doesn't show this error, and how it's shared among the steps is unknown.", "A random 162 steps were searched again on PET-MAD alone, about three times as hard and from another seed. In rev-vdW-DF2 its top was over 0.1 eV lower (about 14% of a typical barrier) in 24, and that much higher in 11. Only 10 of the lower ones were converged saddles that lead to the products, and those were at most 0.5 eV lower.", "As a test of the program alone, VASP made r²SCAN+rVV10 single points on the same structures for 1099 steps of smaller fragments without spin. Its barriers differed from our DFT code's by a mean 0.004 eV (0.6% of their mean size), and by at most 0.03."], "outcome": "The top is a saddle that was converged on DFT's forces, with a negative curvature along its mode. DFT relaxations from its two sides gave the structures before and after it. Those could stop at 0.05 eV/Å, so either may be a shelf and no true minimum. It's the highest point of a path of several stages, not all of which DFT followed.", "top_above_the_reactants_eV": {"rev-vdW-DF2": 1.78, "r²SCAN+rVV10": 2.02, "optB88-vdW": 1.82, "RPBE": 1.67, "range": "0.35 eV, 19% of their mean size (0.24 eV without RPBE)"}, "reaction_energy_eV": {"rev-vdW-DF2": 0.79, "r²SCAN+rVV10": 0.83, "optB88-vdW": 0.73, "RPBE": 0.54, "range": "0.29 eV, 40% of their mean size (0.10 eV without RPBE)", "signs": "agree"}, "rates": {"about": "By transition-state theory, at kT/h over the highest in free energy of the top and the two sides, with no tunnelling, diffusion or count of equivalent paths. Where two fragments meet, a constant is per site, and is to be multiplied by both coverages. The adsorbate's atoms vibrate harmonically on a rigid slab, with imaginary modes and those under 50 cm⁻¹ raised to that, which understates the entropy of what is loosely bound.", "°C": [200, 300, 400], "forward": {"rev-vdW-DF2_zero_point_change_to_the_top_eV": 0.11, "rev-vdW-DF2_prefactor_over_the_top_at_300_°C_per_s": "5.0e+12", "log10_rate_constant_per_s": {"rev-vdW-DF2": [-7.4, -3.9, -1.4], "r²SCAN+rVV10": [-10.0, -6.0, -3.2], "optB88-vdW": [-7.8, -4.2, -1.7], "RPBE": [-6.3, -3.0, -0.6], "range": [3.7, 3.0, 2.6], "range_without_RPBE": [2.6, 2.1, 1.8]}}, "backward": {"rev-vdW-DF2_zero_point_change_to_the_top_eV": -0.04, "rev-vdW-DF2_prefactor_over_the_top_at_300_°C_per_s": "5.0e+12", "log10_rate_constant_per_s": {"rev-vdW-DF2": [2.6, 4.4, 5.6], "r²SCAN+rVV10": [0.4, 2.6, 4.2], "optB88-vdW": [1.5, 3.5, 4.9], "RPBE": [1.0, 3.1, 4.5], "range": [2.2, 1.8, 1.4], "range_without_RPBE": [2.2, 1.8, 1.4]}}}, "in_rev-vdW-DF2": {"apart": {"Hf(MeCp)2N*": "Hf to 4 Hf and 1 N; C to 1 Hf (×3); N to 1 Hf", "H*": "H to 1 Hf", "Hf(MeCp)N*": "Hf to 4 Hf and 1 N; C to 1 Hf; N to 1 Hf", "MeCpH*": "C to 1 Hf (×4); H to 1 Hf"}, "along_the_path": {"before": {"eV_against_the_top_on_the_structures_mesh": -0.58, "parting_Hf1–C13_Å": 2.5, "forming_C7–H29_Å": 1.12, "bonded": "Hf to 4 Hf and 1 N; C to 2 Hf; C to 1 Hf; N to 2 Hf"}, "top": {"eV_against_the_top_on_the_structures_mesh": 0.0, "parting_Hf1–C13_Å": 3.26, "forming_C7–H29_Å": 1.1, "bonded": "Hf to 4 Hf and 1 N; C to 1 Hf (×4); N to 2 Hf"}, "after": {"eV_against_the_top_on_the_structures_mesh": -0.44, "parting_Hf1–C13_Å": 4.14, "forming_C7–H29_Å": 1.1, "bonded": "Hf to 4 Hf and 1 N; C to 1 Hf (×3); N to 1 Hf"}}, "at_the_top": {"bonds_to_the_slab_Å": {"Hf1–N(s)": [2.27], "Hf1–Hf(s)": [3.07, 3.08, 3.15, 3.17], "C6–Hf(s)": [2.39], "C9–Hf(s)": [2.63], "C13–Hf(s)": [2.67], "C24–Hf(s)": [2.84], "N28–Hf(s)": [2.09, 2.43]}, "own_bonds_Å": {"C2–C6": 1.52, "C6–C7": 1.55, "C7–C9": 1.54, "C9–C11": 1.42, "C6–C13": 1.52, "C11–C13": 1.43, "Hf1–C19": 2.56, "C15–C19": 1.5, "Hf1–C20": 2.55, "C19–C20": 1.43, "Hf1–C22": 2.54, "C20–C22": 1.42, "Hf1–C24": 2.46, "C22–C24": 1.43, "Hf1–C26": 2.49, "C19–C26": 1.41, "C24–C26": 1.44, "Hf1–N28": 1.95}, "bader_charge_e": -1.76, "bader_charges_e": {"Hf1": 1.59, "C2": 0.01, "C6": -0.3, "C7": 0.03, "C9": -0.27, "C11": -0.1, "C13": -0.29, "C15": 0.04, "C19": -0.1, "C20": -0.18, "C22": -0.15, "C24": -0.28, "C26": -0.15, "N28": -1.51}, "work_function_eV": {"clean": 2.87, "with_it": 3.21}, "d_band_centre_of_the_bonded_atoms_when_clean_eV": 1.44, "largest_move_of_a_slab_atom_Å": 0.3, "wavenumbers_cm-1": "103i 33 58 74 84 88 90 101 104 113 153 180 190 198 223 244 250 268 275 317 325 335 428 470 502 583 587 595 607 621 675 679 730 750 785 805 813 819 841 866 888 916 936 961 963 975 999 1012 1017 1023 1033 1038 1084 1108 1112 1192 1205 1216 1231 1301 1331 1335 1340 1362 1366 1374 1422 1432 1435 1440 1444 1476 2726 2831 2847 2883 2934 2934 2944 2964 2980 2987 2994 3021 3115 3118 3132", "structure_Å": "Hf1 0.00 0.00 2.14; C2 0.93 -4.30 3.03; H3 1.58 -3.50 2.64; H4 0.80 -4.10 4.12; H5 1.47 -5.26 2.94; C6 -0.41 -4.32 2.30; C7 -1.41 -5.36 2.87; H8 -1.36 -5.37 3.99; C9 -2.77 -4.78 2.43; H10 -3.71 -5.17 2.86; C11 -2.57 -3.37 2.48; H12 -3.38 -2.64 2.63; C13 -1.19 -3.02 2.41; H14 -0.83 -2.26 3.13; C15 0.96 1.30 5.31; H16 1.78 1.80 4.78; H17 0.70 1.92 6.19; H18 1.32 0.34 5.68; C19 -0.23 1.13 4.42; C20 -1.14 0.03 4.41; H21 -1.10 -0.83 5.09; C22 -2.15 0.27 3.45; H23 -2.99 -0.38 3.21; C24 -1.84 1.50 2.78; H25 -2.54 2.08 2.17; C26 -0.66 2.03 3.42; H27 -0.17 2.97 3.15; N28 1.78 0.70 1.78; H29 -1.22 -6.39 2.54; Hf(s) -1.73 1.29 -0.04; Hf(s) 1.46 1.96 0.15; Hf(s) -0.97 -1.96 -0.03; Hf(s) 2.19 -0.99 0.08; N(s) 0.12 0.00 -0.12; Hf(s) -0.12 -4.98 0.03; Hf(s) -3.23 -5.69 0.00"}}, "notes": ["Whatever has over nine atoms other than H is in a wider cell than the rest. Each energy is taken against its own cell's clean slab."], "doubts": ["Some of these results are doubtful; see the notes after them."], "notes_on_the_results": {"doubts": ["Hf(MeCp)2N* has a ring that lies on the slab, and holds its Hf by only one carbon, so it's well on the way to splitting."]}, "run_times": ["a search for a fragment's poses with the learned potential PET-MAD (148 atoms): 1,534 s on 16 vCPUs (Intel Xeon).", "a search for a step's saddles with the learned potential PET-MAD, 2 runs (149 atoms): 7,592 to 7,966 s each on 16 vCPUs (AMD EPYC, Intel Xeon).", "rev-vdW-DF2 search for a saddle and its ends in our DFT code, with the learned potential PET-MAD choosing the steps, 2 runs (149 atoms): 2,439 to 2,451 s each on 16 vCPUs (Intel Xeon).", "rev-vdW-DF2 relaxation of a slab in our DFT code (120 atoms): 125 s on 16 vCPUs (AMD EPYC).", "a run of our DFT code that needed more memory, 2 runs (120 to 149 atoms): 330 to 345 s each on 16 vCPUs (AMD EPYC, Intel Xeon).", "rev-vdW-DF2 single point on a slab in our DFT code, with a search for lower electronic states, 2 runs (120 to 149 atoms): 1,102 to 1,590 s each on 32 vCPUs (Intel Xeon).", "r²SCAN+rVV10 single point on a slab in our DFT code, with a search for lower electronic states, 2 runs (120 to 149 atoms): 994 to 2,500 s each on 16 vCPUs (Intel Xeon).", "optB88-vdW single point on a slab in our DFT code, with a search for lower electronic states, 2 runs (120 to 149 atoms): 297 to 323 s each on 16 vCPUs (Intel Xeon).", "RPBE single point on a slab in our DFT code, with a search for lower electronic states, 2 runs (120 to 149 atoms): 226 to 817 s each on 16 vCPUs (Intel Xeon).", "rev-vdW-DF2 single point on a slab in our DFT code, with a search for lower electronic states (120 atoms): 122 s on 16 vCPUs (AMD EPYC).", "searches for saddles and their ends with a learned potential, and not DFT (149 atoms): 30 s on one shared H100.", "rev-vdW-DF2 force constants of an adsorbate by finite differences in our DFT code, 5 runs (149 atoms): 2,098 to 2,197 s each on 16 vCPUs (Intel Xeon)."]}